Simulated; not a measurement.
{"formula": "Nb3N", "space_group": "Pnma", "property": "orbital make-up of the electronic states", "method": {"name": "r²SCAN, with Löwdin's projections of the states", "program": "our DFT code", "known_error": "In our tests on 61 crystals, our DFT code and VASP agreed within 0.05 eV on a centre and 1 point on a share nine times in ten, but another choice of orbitals often changes a share by 10 to 60% of itself, and typically moves a centre by 0.1 eV, or by 0.3 for an early metal's d and 0.7 for a metal's p."}, "notes": ["Our DFT code projects the states on free atoms' orbitals, made orthogonal by Löwdin's method, and our own script averages over energy, so counts and shares are approximate.", "A shell's centre is the mean energy of the middle 80% of its filled states, over all its element's atoms, and its marks are the means around their 10% and 90% points. Its count includes its share of the bonds, so a formally empty shell has one too.", "What a shell has below the lowest energy that is counted, as in the 2s bands of N, O and F, is left out, so its count can be short.", "Energies are from the Fermi level, and states are counted down to −12 eV. A shell may have gaps between its marks, so its centre is a mean and needn't be a level. Weight in a distant band can pull a mark far out, and the centre too.", "Densities of states are of both spins, and are converged to about 5%, except beside narrow peaks and in dips. Those at the Fermi level are averaged over about 0.1 eV, so beside a steep edge they take in its tail.", "The rest of the states lies in shells that aren't named, such as most elements' outer s, or in no orbital, as between the atoms. Most metals' empty p shells aren't projected on, so their neighbours' counts and shares take in part of that weight."], "structure": {"cell": {"a": 5.517, "b": 8.014, "c": 5.471}, "sites": [["Nb", "4c", 0.0722, 0.25, 0.1332], ["Nb", "8d", 0.1637, 0.0732, 0.6577], ["N", "4a", 0, 0, 0]], "relaxed_in": "r²SCAN", "starting_structure": "a calculated one from the Alexandria database"}, "values": {"filled_shells": {"Nb 4d": {"electrons_per_atom": 4.0, "centre_eV": -2.21, "lower_mark_eV": -5.7, "upper_mark_eV": -0.5}, "N 2p": {"electrons_per_atom": 4.0, "centre_eV": -5.91, "lower_mark_eV": -6.9, "upper_mark_eV": -3.7}}, "states_at_the_fermi_level_per_eV_per_atom": 0.3, "mean_states_per_eV_per_atom_in_ranges_from_the_fermi_level": {"−1.5 to 0 eV": 0.75, "−0.3 to 0 eV": 0.65, "0 to 0.3 eV": 0.24, "0 to 1.5 eV": 0.58}, "shares_at_the_fermi_level_percent": {"Nb 4d": 87, "N 2p": 3, "the rest": 10}, "states_at_the_fermi_level_per_eV_per_atom_of_its_element": {"Nb 4d": 0.35, "N 2p": 0.032}}, "ground_state": {"method": "r²SCAN", "program": "our DFT code", "energy_above_hull_meV_per_atom": 76, "magnetic_order": "none"}, "notes_on_the_results": {"notes": ["Within 1.5 eV of the Fermi level the density of states, per eV and atom and averaged over about 0.1 eV, is highest (0.97) at −1.30 eV. Within 1.5 eV of the Fermi level it is lowest (0.21) at +0.10 eV."]}, "run_times": {"this_property": ["Our DFT code, r²SCAN single point with density of states (16 atoms, 245 k-points, 1,152-point k-mesh for the density of states): 40 s on 16 vCPUs (AMD EPYC)."]}}